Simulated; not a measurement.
{"material": "amorphous B₀.₈Ti₀.₂O₁.₁₆N₀.₂₉ on GaN", "family": "amorphous insulators on GaN and silicon carbide", "design": {"channel": "GaN", "host": "B", "guest": "Ti", "share": 0.2, "nitrogen": 0.2}, "what": "one cell of amorphous B₀.₈Ti₀.₂O₁.₁₆N₀.₂₉", "formula": "Ti11B44N16O64", "method": "Quenched from the melt with the learned potential PET-MAD, which also gave the vibrations, and relaxed with its cell in r²SCAN (our DFT code). The gap with vibrations is from one snapshot, so its difference from the gap at rest is noisy. A gap is at Γ. It passes over one filled level for every 20 anions, and up to as many empty ones that are spread over fewer than ten atoms. The optical permittivity is from r²SCAN in VASP.", "check_against_measurements": {"summary": "Barriers for holes were compared with 18 photoemission values from three groups, mostly of simple oxides on GaN. A change of insulator within one group's values was 0.63 eV off, against 1.03 eV for predicting no change, but among the metal oxides alone it was hardly better than predicting no change. Barriers for electrons failed the same check (1.6 eV off, no better than no change), and oxynitrides, the interface's own dipole and the other properties are unchecked.", "properties": {"barrier for holes": {"bar": "missed, with an error in a change of 0.63 eV, where 0.5 was allowed and predicting no change gives 1.03", "least_change_taken_as_resolved": "0.65 eV"}}, "failed": {"barrier for electrons": "an error in a change of 1.63 eV, against a bar of 0.50 and 1.60 for predicting no change"}}, "known_limit": "Against 12 measured cases on GaN and SiC, ten of this method's conduction edges were within about 0.8 eV, as often high as low. MgO's was about 3 eV too low, and that of an oxide of Al and Ti 1.5 eV too high. So a change in the barrier for electrons between insulators was no better than predicting none.", "caveats": ["By our own rule, a cell is partly crystallised if its cations' strongest Bragg peak is over half a perfect crystal's. Glassy ones have 0.15 to 0.4 of it, and some lie between.", "The hybrid's gaps of these glasses can miss those of real films by about 2 eV either way. Silica's is 9.9 eV against a measured 8.9 (Afanas'ev and Stesmans, 2000), and MgO's barriers on GaN are 2.3 eV for holes and 0.1 for electrons, against a measured 1.2 and 2.8 (Supardan and colleagues, 2019)."], "quench_ps": 14.4, "partly_crystallised": false, "density_g_cm3": 2.206, "optical_permittivity_zz": 2.993, "gap_ev": {"r2scan": 3.275, "hse06": 4.393, "dielectric_dependent_pbe0": 5.967, "dielectric_dependent_pbe0_with_vibrations": 5.585}, "cations": {"B": {"anions_around": 2.955, "median_bond_angstrom": 1.379}, "Ti": {"anions_around": 5.455, "median_bond_angstrom": 1.95}}, "largest_force_left_ev_angstrom": 0.051, "structure_from_learned_potential": {"lattice_angstrom": [[12.068, 0.0, 0.0], [0.0, 12.068, 0.0], [0.0, 0.0, 12.068]], "sites_fractional": [["O", 0.4731, 0.5018, 0.2857], ["O", 0.3095, 0.5926, 0.6092], ["N", 0.1759, 0.8562, 0.1536], ["Ti", 0.1877, 0.1177, 0.2757], ["O", 0.6451, 0.4423, 0.4261], ["B", 0.441, 0.6073, 0.3307], ["B", 0.2331, 0.5105, 0.6007], ["O", 0.4411, 0.1117, 0.155], ["O", 0.803, 0.0863, 0.6257], ["O", 0.7316, 0.0845, 0.2776], ["O", 0.3859, 0.2403, 0.9457], ["B", 0.9785, 0.2507, 0.2745], ["B", 0.6555, 0.3176, 0.123], ["O", 0.38, 0.1072, 0.8048], ["B", 0.1177, 0.6519, 0.9153], ["B", 0.2647, 0.8569, 0.7233], ["O", 0.2318, 0.1928, 0.4573], ["B", 0.9477, 0.7969, 0.4871], ["O", 0.5118, 0.3453, 0.5811], ["B", 0.2597, 0.4973, 0.9312], ["B", 0.3279, 0.3624, 0.7126], ["O", 0.4974, 0.9125, 0.6757], ["Ti", 0.3098, 0.8265, 0.2409], ["O", 0.3379, 0.3625, 0.4383], ["O", 0.101, 0.0229, 0.3534], ["B", 0.3382, 0.9523, 0.4031], ["N", 0.6098, 0.6017, 0.1799], ["O", 0.8886, 0.7382, 0.4093], ["Ti", 0.4953, 0.4003, 0.4403], ["O", 0.7596, 0.8806, 0.3737], ["O", 0.8036, 0.8822, 0.8315], ["O", 0.5854, 0.3966, 0.1756], ["B", 0.3864, 0.6448, 0.5469], ["N", 0.4421, 0.5964, 0.4505], ["Ti", 0.5801, 0.6885, 0.5021], ["O", 0.9971, 0.1978, 0.9157], ["O", 0.3095, 0.8419, 0.3974], ["O", 0.6372, 0.8986, 0.9242], ["Ti", 0.7369, 0.6798, 0.112], ["B", 0.8128, 0.7848, 0.3385], ["Ti", 0.89, 0.429, 0.112], ["Ti", 0.4603, 0.2712, 0.2112], ["B", 0.1512, 0.75, 0.104], ["N", 0.5876, 0.2222, 0.1112], ["O", 0.5221, 0.5485, 0.7837], ["B", 0.5287, 0.6911, 0.183], ["B", 0.7237, 0.0386, 0.1809], ["N", 0.6652, 0.0163, 0.4976], ["O", 0.0577, 0.3608, 0.8233], ["O", 0.3269, 0.9719, 0.9387], ["O", 0.1642, 0.0605, 0.1394], ["N", 0.003, 0.8569, 0.8416], ["O", 0.7622, 0.7544, 0.9792], ["B", 0.5317, 0.1275, 0.078], ["N", 0.712, 0.9872, 0.0895], ["B", 0.0666, 0.4505, 0.5], ["O", 0.0269, 0.5027, 0.1662], ["B", 0.7358, 0.841, 0.913], ["O", 0.3775, 0.3508, 0.1073], ["B", 0.4593, 0.8013, 0.7006], ["B", 0.3422, 0.328, 0.005], ["O", 0.9929, 0.8942, 0.4492], ["O", 0.4088, 0.7979, 0.9648], ["N", 0.3285, 0.0038, 0.2926], ["B", 0.2962, 0.2682, 0.3966], ["N", 0.3665, 0.0112, 0.5055], ["O", 0.9618, 0.3742, 0.994], ["B", 0.4853, 0.2616, 0.6498], ["O", 0.9507, 0.2022, 0.7172], ["O", 0.7969, 0.7475, 0.2323], ["O", 0.5065, 0.6288, 0.9617], ["B", 0.5662, 0.6366, 0.726], ["B", 0.5626, 0.5014, 0.2113], ["O", 0.6238, 0.6193, 0.6296], ["N", 0.3912, 0.9157, 0.1257], ["B", 0.7176, 0.5229, 0.4011], ["B", 0.3885, 0.0122, 0.1903], ["O", 0.8227, 0.5574, 0.0868], ["O", 0.5169, 0.2807, 0.3488], ["O", 0.5467, 0.0537, 0.9948], ["B", 0.326, 0.0127, 0.8343], ["O", 0.3111, 0.2336, 0.2874], ["Ti", 0.1019, 0.3048, 0.6899], ["O", 0.352, 0.5376, 0.8787], ["B", 0.9068, 0.9266, 0.8258], ["B", 0.8836, 0.1052, 0.6972], ["B", 0.9158, 0.4408, 0.3528], ["N", 0.4102, 0.2939, 0.746], ["O", 0.5555, 0.764, 0.0944], ["O", 0.1689, 0.5575, 0.9524], ["N", 0.1078, 0.7471, 0.9884], ["Ti", 0.5144, 0.0134, 0.5724], ["O", 0.9174, 0.3535, 0.2751], ["O", 0.9576, 0.7598, 0.5936], ["O", 0.0872, 0.2437, 0.2712], ["O", 0.515, 0.1551, 0.6345], ["O", 0.2632, 0.9708, 0.747], ["B", 0.8228, 0.1292, 0.3302], ["B", 0.0717, 0.9733, 0.4502], ["O", 0.1485, 0.5247, 0.5274], ["B", 0.008, 0.3141, 0.9121], ["B", 0.6337, 0.9793, 0.0023], ["O", 0.825, 0.1378, 0.442], ["B", 0.4905, 0.7323, 0.0032], ["O", 0.2577, 0.3873, 0.9577], ["O", 0.3528, 0.7962, 0.7503], ["B", 0.458, 0.5739, 0.8746], ["O", 0.4418, 0.7367, 0.5854], ["B", 0.9668, 0.1451, 0.8233], ["N", 0.435, 0.7001, 0.2547], ["O", 0.8225, 0.5006, 0.3611], ["N", 0.9187, 0.0418, 0.7928], ["O", 0.19, 0.1872, 0.6859], ["O", 0.0096, 0.4704, 0.4059], ["O", 0.5424, 0.7415, 0.7594], ["O", 0.0726, 0.9475, 0.007], ["N", 0.1755, 0.6568, 0.1739], ["O", 0.6852, 0.6318, 0.4099], ["B", 0.761, 0.082, 0.5191], ["B", 0.103, 0.5752, 0.17], ["B", 0.3908, 0.2125, 0.8374], ["O", 0.9093, 0.1606, 0.2669], ["B", 0.6754, 0.9108, 0.4439], ["Ti", 0.0435, 0.7657, 0.7202], ["O", 0.763, 0.3376, 0.1059], ["O", 0.1209, 0.0079, 0.5471], ["O", 0.1748, 0.8133, 0.6717], ["O", 0.078, 0.6484, 0.8088], ["N", 0.2391, 0.4135, 0.6733], ["O", 0.0423, 0.3609, 0.5639], ["O", 0.5899, 0.8382, 0.4663], ["B", 0.379, 0.8985, 0.0092], ["B", 0.0613, 0.8506, 0.9467], ["B", 0.138, 0.9553, 0.101], ["Ti", 0.2421, 0.0893, 0.5724]]}, "structure_after_r2scan": {"lattice_angstrom": [[11.655, -0.057, 0.011], [-0.057, 12.207, -0.123], [0.011, -0.123, 11.907]], "sites_fractional": [["O", 0.4658, 0.4973, 0.2826], ["O", 0.3068, 0.5861, 0.62], ["N", 0.155, 0.8677, 0.1548], ["Ti", 0.1839, 0.1118, 0.2844], ["O", 0.6478, 0.4613, 0.4316], ["B", 0.4346, 0.6004, 0.3309], ["B", 0.2242, 0.5065, 0.6189], ["O", 0.446, 0.0971, 0.1719], ["O", 0.8051, 0.0892, 0.6133], ["O", 0.7861, 0.044, 0.2484], ["O", 0.3496, 0.2445, 0.9413], ["B", 0.9931, 0.2672, 0.2875], ["B", 0.6546, 0.3121, 0.1313], ["O", 0.3961, 0.1016, 0.8173], ["B", 0.1414, 0.668, 0.9009], ["B", 0.2591, 0.8652, 0.7186], ["O", 0.2409, 0.1945, 0.4871], ["B", 0.9375, 0.7972, 0.4821], ["O", 0.5185, 0.3387, 0.5827], ["B", 0.2984, 0.5151, 0.9235], ["B", 0.3308, 0.3591, 0.719], ["O", 0.5042, 0.9073, 0.6736], ["Ti", 0.2929, 0.8165, 0.2404], ["O", 0.3368, 0.3647, 0.4444], ["O", 0.0835, 0.0275, 0.3629], ["B", 0.3202, 0.9405, 0.4085], ["N", 0.6052, 0.5933, 0.1716], ["O", 0.8929, 0.7408, 0.3908], ["Ti", 0.4971, 0.4043, 0.4467], ["O", 0.7442, 0.8654, 0.3578], ["O", 0.7913, 0.8726, 0.8067], ["O", 0.5704, 0.3916, 0.1582], ["B", 0.3798, 0.6388, 0.5513], ["N", 0.4347, 0.5904, 0.4523], ["Ti", 0.5699, 0.7016, 0.4855], ["O", 0.978, 0.1922, 0.9313], ["O", 0.2855, 0.8327, 0.3977], ["O", 0.6294, 0.8885, 0.9193], ["Ti", 0.7327, 0.6726, 0.093], ["B", 0.8097, 0.7795, 0.3203], ["Ti", 0.8893, 0.4376, 0.1289], ["Ti", 0.4554, 0.2609, 0.2169], ["B", 0.1472, 0.7665, 0.095], ["N", 0.5936, 0.211, 0.1236], ["O", 0.5794, 0.5544, 0.7775], ["B", 0.5287, 0.6852, 0.1859], ["B", 0.7748, 0.026, 0.1414], ["N", 0.6655, 0.0155, 0.4812], ["O", 0.0573, 0.3512, 0.8464], ["O", 0.3293, 0.9611, 0.9392], ["O", 0.1526, 0.0688, 0.1417], ["N", 0.9946, 0.8562, 0.833], ["O", 0.7602, 0.7462, 0.9591], ["B", 0.5389, 0.1136, 0.0938], ["N", 0.7544, 0.9991, 0.039], ["B", 0.0423, 0.4497, 0.5304], ["O", 0.0264, 0.5338, 0.1798], ["B", 0.729, 0.8312, 0.8953], ["O", 0.355, 0.3279, 0.12], ["B", 0.4555, 0.8006, 0.6987], ["B", 0.326, 0.3328, 0.0116], ["O", 0.9683, 0.9049, 0.4662], ["O", 0.4157, 0.7911, 0.966], ["N", 0.3145, 0.9937, 0.2987], ["B", 0.2987, 0.2637, 0.4148], ["N", 0.3535, 0.9954, 0.5127], ["O", 0.9757, 0.3641, 0.0282], ["B", 0.4851, 0.2529, 0.6455], ["O", 0.9431, 0.2016, 0.7285], ["O", 0.8008, 0.7446, 0.2098], ["O", 0.5383, 0.6369, 0.956], ["B", 0.5882, 0.6479, 0.7153], ["B", 0.553, 0.4951, 0.2014], ["O", 0.6384, 0.6508, 0.6114], ["N", 0.3843, 0.9061, 0.1305], ["B", 0.7128, 0.5387, 0.3839], ["B", 0.384, 0.0002, 0.1989], ["O", 0.8188, 0.5494, 0.0673], ["O", 0.5241, 0.2908, 0.3492], ["O", 0.5509, 0.0401, 0.0088], ["B", 0.332, 0.0109, 0.8394], ["O", 0.317, 0.2167, 0.3084], ["Ti", 0.0969, 0.298, 0.7068], ["O", 0.4026, 0.5176, 0.8678], ["B", 0.8955, 0.9239, 0.8156], ["B", 0.8788, 0.1043, 0.6961], ["B", 0.9061, 0.4544, 0.3636], ["N", 0.4118, 0.2845, 0.7458], ["O", 0.5641, 0.7632, 0.103], ["O", 0.2288, 0.6016, 0.929], ["N", 0.1133, 0.7593, 0.977], ["Ti", 0.5119, 0.0029, 0.5651], ["O", 0.9414, 0.3722, 0.2887], ["O", 0.9479, 0.7497, 0.5843], ["O", 0.1028, 0.2508, 0.3035], ["O", 0.5073, 0.1466, 0.6223], ["O", 0.2615, 0.9777, 0.7486], ["B", 0.848, 0.1192, 0.3121], ["B", 0.0517, 0.9827, 0.462], ["O", 0.1285, 0.5239, 0.5557], ["B", 0.0048, 0.3046, 0.9354], ["B", 0.6468, 0.9774, 0.988], ["O", 0.8392, 0.1241, 0.4255], ["B", 0.5054, 0.7341, 0.003], ["O", 0.2667, 0.4209, 0.9737], ["O", 0.346, 0.8034, 0.7506], ["B", 0.5039, 0.5729, 0.8657], ["O", 0.4328, 0.7362, 0.583], ["B", 0.9521, 0.1417, 0.8338], ["N", 0.4343, 0.6955, 0.261], ["O", 0.813, 0.5095, 0.3249], ["N", 0.9059, 0.0401, 0.7934], ["O", 0.1884, 0.184, 0.7104], ["O", 0.9595, 0.4839, 0.4582], ["O", 0.5338, 0.7364, 0.7594], ["O", 0.0637, 0.955, 0.9994], ["N", 0.1889, 0.6788, 0.167], ["O", 0.6778, 0.6454, 0.3878], ["B", 0.7679, 0.0763, 0.5037], ["B", 0.1092, 0.6008, 0.1761], ["B", 0.384, 0.2099, 0.8386], ["O", 0.918, 0.1854, 0.255], ["B", 0.6642, 0.9115, 0.426], ["Ti", 0.038, 0.762, 0.7114], ["O", 0.766, 0.3387, 0.1288], ["O", 0.1026, 0.0217, 0.5592], ["O", 0.1676, 0.8247, 0.6612], ["O", 0.0867, 0.6511, 0.7996], ["N", 0.2372, 0.4096, 0.6864], ["O", 0.0348, 0.3506, 0.5773], ["O", 0.5655, 0.8517, 0.4536], ["B", 0.3809, 0.8898, 0.0116], ["B", 0.0576, 0.8578, 0.9375], ["B", 0.1241, 0.9651, 0.0994], ["Ti", 0.2384, 0.0842, 0.5906]]}, "run_times": ["r²SCAN and HSE06 on the channel's crystal in our DFT code (4 atoms): 11 s on 16 vCPUs (Intel Xeon).", "melt, quench and vibrations of the glass with PET-MAD, 6 runs (135 atoms): 2,912 to 3,465 s each on 4 vCPUs (AMD EPYC).", "r²SCAN relaxation of the glass in our DFT code, 6 runs (135 atoms): 243 to 1,146 s each on 16 vCPUs (AMD EPYC, Intel Xeon).", "levels of the glass in our DFT code, once with HSE06 and twice with dielectric-dependent PBE0, 6 runs (135 atoms): 278 to 754 s each on 16 vCPUs (AMD EPYC, Intel Xeon).", "melt and quench of the insulator on the channel with PET-MAD, 10 runs (311 atoms): 881 to 1,618 s each on 16 vCPUs (AMD EPYC, Intel Xeon).", "r²SCAN relaxation of the stack in our DFT code, 10 runs (401 atoms): 342 to 1,033 s each on 16 vCPUs (AMD EPYC, Intel Xeon)."]}